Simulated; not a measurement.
{"formula": "BiCuW2O8", "space_group": "P-1", "property": "point defect", "of": {"defect": "F on O's site", "site": ["O", "2i", 0.4965, 0.7255, 0.9244]}, "method": {"name": "HSE06 supercell at one k-point, with the atoms held where r²SCAN left them after a search in PBEsol, and corrected for its size", "program": "VASP 6.6.1, with our DFT code for the band gap and the permittivities, and pydefect 0.10.1 for the correction"}, "notes": ["Only the nearest neighbours are listed, so longer bonds may be left out.", "The remaining notes are on the crystal's structure and ground state.", "A measured crystal that otherwise matches it is reported with a distortion to a lower symmetry, which the calculated one lacks.", "r²SCAN binds monovalent Cu in oxides too weakly against divalent Cu and the metal, by about 0.1 eV for each Cu atom in our test against measurement. So it makes Cu₂O unstable against CuO and Cu, though the real one is stable.", "r²SCAN puts Cu's and Ag's filled d levels too high, so such a compound's gap is typically 0.8 to 1.5 eV too narrow, and can close.", "With spin–orbit coupling a gap in r²SCAN is usually too narrow, so it needn't be nearer the real one than the gap without."], "caution": "Some of these results are doubtful; see the notes after them.", "structure": {"cell": {"a": 5.01, "b": 6.052, "c": 6.161, "alpha": 109.45, "beta": 92.08, "gamma": 112.49}, "sites": [["Bi", "1a", 0, 0, 0], ["Cu", "1f", 0.5, 0, 0.5], ["W", "2i", 0.2443, 0.4767, 0.6667], ["O", "2i", 0.003, 0.254, 0.7759], ["O", "2i", 0.032, 0.6899, 0.6623], ["O", "2i", 0.4608, 0.2968, 0.5227], ["O", "2i", 0.4965, 0.7255, 0.9244]], "relaxed_in": "r²SCAN", "starting_structure": "a measured one from the Crystallography Open Database"}, "values": {"host_band_gap_eV": 2.35, "stable_charges": [1, 0], "further_charges_may_be_stable": true, "transition_levels": [{"charges": "+1/0", "above_valence_band_eV": 1.42, "below_conduction_band_eV": 0.93}]}, "ground_state": {"method": "r²SCAN", "program": "our DFT code", "energy_above_hull_meV_per_atom": 28, "magnetic_order": "none"}, "notes_on_the_results": {"notes": ["Charges from +1 to −1 were calculated, in a supercell of 60 atoms whose images lie 9.5 Å apart. There, at one mean-value k-point, away from Γ, VASP relaxed twelve defect structures with PBEsol, and then, with r²SCAN, the best at each charge that the defect held. A relaxation stops, often at its first step in the second functional, once it is predicted to gain under 4 meV more in the first or 8 meV in the second, and that gain is counted. One that runs out of steps may have up to 50 meV left. The size correction (after Kumagai and Oba) uses a static permittivity of 20 to 78 by axis. Of three sites it is on the one that is lowest at a charge of +1, by 0.16 and 0.26 eV in PBEsol. Its other charges were started only there, and on another site its levels may differ. Of the eight sites that O has, only three were calculated.", "VASP then ran HSE06 on three of the defect's structures and on the perfect cell, with the atoms held. Those are the states that were stable in r²SCAN or might become so, and the hybrid hasn't tested any other charge. The valence-band top is the perfect cell's highest level, moved by r²SCAN's step from its k-point to the true top, and the gap of 2.3 eV is HSE06's by our DFT code. These values leave out spin–orbit coupling, which narrows the ground state's gap by 0.41 eV.", "As the Fermi level rises through the gap, the defect's charge goes from +1 to 0. (+1/0) lies 1.42 eV above the valence-band top and 0.93 eV below the conduction-band bottom. No negative state was found to be stable in the gap (but no starting structure put a second electron into the first one's distortion).", "Counting from the valence-band top, the study from r²SCAN's energies, in the same gap, has (+1/0) at 1.54 eV. That study's energy at a charge of 0 isn't plain r²SCAN's, whose self-interaction tends to spread a carrier. The trapped electron's energy is taken from its orbital, as calculated in the same structure without that carrier.", "At a charge of +1, it has 1 W at 1.95 Å, where O had 1 W at 1.79 Å. At a charge of 0, with one unpaired electron and 77% of the atoms' spin on one W, it has 1 W at 2.00 Å, where O had 1 W at 1.79 Å.", "With self-interaction taken out, the study in r²SCAN traps an electron 0.81 eV from the conduction-band bottom, at a charge of 0. Methods can differ by half an eV or more on such a carrier, even on one structure.", "At a charge of −1 the extra electrons spread widely from each of the search's usual starting structures that settled in PBEsol, whose conduction band lies too low. So three distorted starting structures were relaxed again at a k-point where that band lies 0.16 eV higher. The lowest structure that kept those electrons localised gave no such state back at the usual k-point, with its atoms held. A DX centre isn't ruled out.", "The remaining notes are on the crystal's structure and ground state.", "The crystal's relaxation began in space group P1 with 12 atoms in the primitive cell, and ended within 0.03 Å of the higher symmetry of space group P-1."], "on_the_method": {"known_error": "Twenty donors' levels were 0.13 eV from measured ones on average, but the eight deeper than 0.1 eV were 0.3 off and the worst 1.2."}}, "run_times": {"this_property": ["Our DFT code, r²SCAN single point (12 atoms, 64 k-points): 11 s on 4 vCPUs (AMD EPYC).", "Our DFT code, r²SCAN single point (12 atoms, 240 k-points): 10 s on 16 vCPUs (AMD EPYC).", "Our DFT code, HSE06 single point with band energies (12 atoms, 120 k-points, bands at 5 k-points): 4.8 min on 16 vCPUs (AMD EPYC).", "Our DFT code, r²SCAN single point with band energies (12 atoms, 120 k-points, bands at 4 k-points): 25 s on 4 vCPUs (AMD EPYC).", "Our DFT code, r²SCAN DFPT Γ-point phonons, permittivity and Born charges with their ground state (12 atoms, 150 k-points, further k-points of its own for the field's response): 81 s on 16 vCPUs (AMD EPYC).", "pydefect, finite-size charge corrections, 17 runs: 2 to 4 s each on 4 vCPUs, summing to 41 s.", "Its runs, timed or not, include those on the perfect crystal, and the semilocal search for the defect's structures."]}}